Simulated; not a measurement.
{"formula": "K3LuV2O8", "space_group": "P2_1/m", "property": "refractive index and optical absorption", "method": {"name": "r²SCAN by independent particles, moved to HSE06's gap, without excitons, local fields, phonons or spin–orbit coupling", "program": "dft", "known_error": "In our tests on 54 crystals with direct gaps over 1.2 eV, it missed the refractive index measured below the gap by 3% on average, while Abbe numbers were about a quarter too high, and absorption near the edge was often only half the measured."}, "notes": ["r²SCAN puts lutetium's filled 4f level too high, so it may form the valence top here or mix into it, where a real crystal's doesn't.", "The onsets share the error of HSE06's gap. In our tests on 35 oxides of early transition metals to which it gave over 4 eV, HSE06's gap was always wider than the measured one, mostly an edge of absorption, by 1.0 eV on average.", "The remaining notes are on the crystal's structure and ground state.", "In a chromate or an alkali metal's vanadate, the gap in r²SCAN can be too wide, as four were by 15 to 23% in our tests."], "caution": "Some of these results are doubtful; see the notes after them.", "structure": {"cell": {"a": 7.714, "b": 5.879, "c": 9.778, "beta": 92.08}, "sites": [["K", "2e", 0.0017, 0.25, 0.2938], ["K", "2e", 0.199, 0.25, 0.9309], ["K", "2e", 0.7026, 0.25, 0.5761], ["Lu", "2e", 0.4776, 0.25, 0.236], ["V", "2e", 0.2646, 0.25, 0.6005], ["V", "2e", 0.716, 0.25, 0.9226], ["O", "2e", 0.0486, 0.25, 0.5862], ["O", "2e", 0.3515, 0.25, 0.4404], ["O", "2e", 0.538, 0.25, 0.0213], ["O", "2e", 0.8889, 0.25, 0.0297], ["O", "4f", 0.282, 0.5106, 0.1812], ["O", "4f", 0.3316, 0.0081, 0.6883]], "relaxed_in": "r²SCAN", "starting_structure": "a guess, made by putting other elements into another crystal's structure, and relaxing or resizing it with learned potentials"}, "values": {"refractive_index_at_long_wavelengths": 1.84, "electronic_permittivity": 3.39, "refractive_index_at_589_nm": 1.88, "refractive_index_at_589_nm_by_polarisation": {"along b": 1.87, "at 43° from a": 1.88, "at 45° from c": 1.9}, "birefringence_at_long_wavelengths": 0.027, "birefringence_at_589_nm": 0.027, "abbe_number": 30, "onset_of_direct_absorption_at_1_per_μm_eV": 5.24, "onset_above_band_gap_eV": 0.07, "onset_of_direct_absorption_at_10_per_μm_eV": 5.31, "direct_absorption_at_589_nm_per_μm": 0, "efficiency_of_an_ideal_solar_cell_0.5_μm_thick_by_direct_absorption_percent": 0.0}, "ground_state": {"method": "r²SCAN", "program": "dft", "energy_above_hull_meV_per_atom": 0, "magnetic_order": "none"}, "notes_on_the_results": {"notes": ["Every transition is moved up by 1.20 eV, which makes the least direct gap 5.17 eV, as in HSE06. That is also its band gap.", "The transition across r²SCAN's least direct gap, at Γ, is weak: its Kane energy 2|p|²/m is 0.05 eV, as a mean over polarisations. The first transition at that point whose mean Kane energy is 1 eV or more lies 0.56 eV higher.", "Some polarisation reaches 1 per μm at 5.22 eV, and at 5.30 eV all of them do, a spread of 0.08 eV.", "Up to 12 eV, the mean ε₂, smoothed, has peaks of 5.7 at 5.9 eV, 5.3 at 7.3 eV and 4.3 at 9.5 eV.", "Spin–orbit coupling, which is left out, narrows the band gap by 0.07 eV, and may move the onsets by as much."]}, "run_times": {"this_property": ["HSE06 single point with band energies (28 atoms, 18 k-points, bands at 3 k-points): 4.5 min on 16 vCPUs (Intel Xeon).", "r²SCAN single point with independent-particle optics, 2 runs (28 atoms, 48 k-points): 30 s (1 k-point for the optics, 81 empty bands) and 5.7 min (121 empty bands) on 16 vCPUs.", "Together these used 2.8 vCPU-hours."]}}